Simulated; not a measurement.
{"formula": "MgPdAuZn", "space_group": "Pmmm", "property": "orbital make-up of the electronic states", "method": {"name": "r²SCAN, with Löwdin's projections of the states", "program": "our DFT code", "known_error": "In our tests on 61 crystals, our DFT code and VASP agreed within 0.05 eV on a centre and 1 point on a share nine times in ten, but another choice of orbitals often changes a share by 10 to 60% of itself, and typically moves a centre by 0.1 eV, or by 0.3 for an early metal's d and 0.7 for a metal's p."}, "notes": ["Our DFT code projects the states on free atoms' orbitals, made orthogonal by Löwdin's method, and our own script averages over energy, so counts and shares are approximate.", "A shell's centre is the mean energy of the middle 80% of its filled states, over all its element's atoms, and its marks are the means around their 10% and 90% points. Its count includes its share of the bonds, so a formally empty shell has one too.", "In our tests against measurement (in arXiv:1505.05245 and arXiv:2007.11150), r²SCAN put the d states of Zn and Cd 1.6 to 3.2 eV too high.", "Energies are from the Fermi level, and states are counted down to −12 eV, or −17 for Zn 3d. A shell may have gaps between its marks, so its centre is a mean and needn't be a level. Weight in a distant band can pull a mark far out, and the centre too.", "Densities of states are of both spins, and are converged to about 5%, except beside narrow peaks and in dips. Those at the Fermi level are averaged over about 0.1 eV, so beside a steep edge they take in its tail.", "These states are calculated without spin–orbit coupling, which would split Au 5d."], "caution": "Some of these results are doubtful; see the notes after them.", "values": {"filled_shells": {"Pd 4d": {"electrons_per_atom": 9.6, "centre_eV": -3.18, "lower_mark_eV": -5.1, "upper_mark_eV": -2.1}, "Au 5d": {"electrons_per_atom": 9.8, "centre_eV": -5.29, "lower_mark_eV": -6.6, "upper_mark_eV": -3.5}, "Zn 3d": {"electrons_per_atom": 10.0, "centre_eV": -7.64, "lower_mark_eV": -7.9, "upper_mark_eV": -6.9}}, "states_at_the_fermi_level_per_eV_per_atom": 0.32, "mean_states_per_eV_per_atom_in_ranges_from_the_fermi_level": {"−1.5 to 0 eV": 0.26, "−0.3 to 0 eV": 0.35, "0 to 0.3 eV": 0.31, "0 to 1.5 eV": 0.27}, "shares_at_the_fermi_level_percent": {"Pd 4d": 17, "Au 5d": 6, "Zn 3d": 1, "the rest": 77}, "states_at_the_fermi_level_per_eV_per_atom_of_its_element": {"Pd 4d": 0.21, "Au 5d": 0.081, "Zn 3d": 0.007}}, "structure": {"cell": {"a": 3.508, "b": 4.214, "c": 4.204}, "sites": [["Mg", "1a", 0, 0, 0], ["Pd", "1d", 0.5, 0, 0.5], ["Au", "1f", 0.5, 0.5, 0], ["Zn", "1g", 0, 0.5, 0.5]], "relaxed_in": "r²SCAN", "starting_structure": "a calculated one from the Alexandria database"}, "ground_state": {"method": "r²SCAN", "program": "our DFT code", "energy_above_hull_meV_per_atom": 60, "magnetic_order": "none"}, "notes_on_the_results": {"notes": ["Within 1.5 eV of the Fermi level the density of states, per eV and atom and averaged over about 0.1 eV, is highest (0.37) at −0.30 eV. Within 1.5 eV of the Fermi level it is lowest (0.19) at −1.00 eV.", "The rest of the states lies in shells that aren't named, such as most elements' outer s, or in no orbital, as between the atoms. At the Fermi level it is so large that the named shells are a poor description. Most metals' empty p shells aren't projected on, so their neighbours' counts and shares take in part of that weight."]}, "run_times": {"this_property": ["Our DFT code, r²SCAN single point with density of states (4 atoms, 810 k-points, 4,864-point k-mesh for the density of states): 49 s on 4 vCPUs (Intel Xeon)."]}}